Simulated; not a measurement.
{"formula": "Sr4Cu2O7", "space_group": "P2_1/c", "property": "point defect", "of": {"defect": "La on Sr's site", "site": ["Sr", "4e", 0.2876, 0.2247, 0.2051]}, "method": {"name": "DD-RSH-CAM supercell at one k-point, with the atoms held where r²SCAN left them after a search in PBEsol, and corrected for its size", "program": "VASP 6.6.1, with our DFT code for the band gap and the permittivities, and pydefect 0.10.1 for the correction", "known_error": "Seventeen donors' levels were 0.19 eV from measured ones on average, but the six deeper than 0.1 eV were 0.4 off and the worst 1.7."}, "notes": ["Charges from +1 to −1 were calculated, in a supercell of 104 atoms whose images lie 10.9 Å apart. There, at one mean-value k-point, away from Γ, VASP relaxed eleven defect structures with PBEsol, and then, with r²SCAN, the best at each charge that the defect held. A relaxation stops, often at its first step in the second functional, once it is predicted to gain under 4 meV more in the first or 8 meV in the second, and that gain is counted. One that runs out of steps may have up to 50 meV left. The size correction (after Kumagai and Oba) uses a static permittivity of 11.6 to 16.5 by axis. Of two sites it is on the one that is lowest at a charge of +1, by 0.00 eV in PBEsol. Its other charges were started only there, and on another site its levels may differ.", "VASP then ran DD-RSH-CAM on two of the defect's structures and on the perfect cell, with the atoms held. Those are the states that were stable in r²SCAN or might become so, with any other spin that lay lowest in PBEsol but that neither of the two could hold, and the hybrid hasn't tested any other charge. The valence-band top is the perfect cell's highest level, moved by r²SCAN's step from its k-point to the true top, and the gap of 3.3 eV is DD-RSH-CAM's by our DFT code. DD-RSH-CAM's share of exact exchange falls from 100% at short range to 15% at long range, which is the inverse of the crystal's electronic permittivity, and is half way between at 0.4 Å. In our tests DD-RSH-CAM gives Cu₂O its measured gap, but makes those of CuCl, CuBr and CuI 0.5 to 0.8 eV too wide.", "Only the nearest neighbours are listed, so longer bonds may be left out.", "The remaining notes are on the crystal's structure and ground state.", "In our tests on oxides and fluorides of Cu or Ag that is beyond divalent, the gap in r²SCAN was typically 45 to 65% narrower than HSE06's, which may itself be too wide."], "caution": "Some of these results are doubtful; see the notes after them.", "values": {"host_band_gap_eV": 3.27, "stable_charges": null, "transition_levels": null}, "structure": {"cell": {"a": 6.711, "b": 5.449, "c": 10.74, "beta": 113.7}, "sites": [["Sr", "4e", 0.2876, 0.2247, 0.2051], ["Sr", "4e", 0.2876, 0.7339, 0.4397], ["Cu", "4e", 0.0006, 0.2437, 0.3831], ["O", "2a", 0, 0, 0], ["O", "4e", 0.0007, 0.5066, 0.7749], ["O", "4e", 0.3081, 0.7277, 0.1892], ["O", "4e", 0.3092, 0.2361, 0.4646]], "relaxed_in": "r²SCAN", "starting_structure": "a calculated one from the Materials Project"}, "ground_state": {"method": "r²SCAN", "program": "our DFT code", "energy_above_hull_meV_per_atom": 0, "magnetic_order": "none"}, "notes_on_the_results": {"notes": ["The defect seems to be neutral at every Fermi level, with no level found in the gap. No positive state was found to be stable in the gap. No negative state was found to be stable in the gap.", "Counting from the valence-band top, the study from r²SCAN's energies, in HSE06's gap of 2.2 eV, has (+1/0) not settled.", "At a charge of 0, with one unpaired electron, it has 8 O at 2.39 to 2.64 Å, where Sr had 8 O at 2.48 to 2.75 Å.", "At a charge of 0, DD-RSH-CAM leaves a force of 1.7 eV/Å, net of any in the perfect cell, on an atom, so that state might gain up to some tenths of an eV by relaxing. At a charge of 0 the structure wasn't relaxed in the hybrid, and may spread the electron too far in so polar a crystal, so its level may be deeper.", "Where La has a partly filled d or f shell, its levels are less sure, since its structures and spins come from semilocal functionals, and a hybrid too can misplace such a shell. At a charge of 0 the host's own atoms have taken moments in the hybrid, which the runs without spin lack. That can make it far too stable, so these levels and energies can't be trusted. At a charge of −1 the extra electrons spread widely from each of the search's usual starting structures that settled in PBEsol, whose conduction band lies too low. So four distorted starting structures were relaxed again at a k-point where that band lies 0.08 eV higher. None gave a settled structure with those electrons localised in the gap. A DX centre isn't ruled out."]}, "run_times": {"this_property": ["Our DFT code, r²SCAN DFPT permittivity and Born charges with their ground state (26 atoms, 72 k-points, further k-points of its own for the field's response): 43 s on 16 vCPUs (AMD EPYC).", "Our DFT code, RPA@r²SCAN dielectric matrix at one q-point with its ground state (26 atoms, 2 k-points, 1,500 empty bands, 150 eV screening cutoff): 49 s on 16 vCPUs (AMD EPYC).", "Our DFT code, DD-RSH-CAM single point (26 atoms, 50 k-points): 7.1 min on 16 vCPUs (AMD EPYC).", "Our DFT code, DD-RSH-CAM's screened stand-in single point with band energies (26 atoms, 50 k-points, bands at 5 k-points): 8.9 min on 16 vCPUs (AMD EPYC).", "Our DFT code, r²SCAN single point (26 atoms, 36 k-points): 17 s on 4 vCPUs (AMD EPYC).", "Our DFT code, HSE06 single point with band energies (26 atoms, 50 k-points, bands at 5 k-points): 6.5 min on 16 vCPUs (AMD EPYC).", "Our DFT code, r²SCAN single point with band energies (26 atoms, 64 k-points, bands at 4 k-points): 11 s on 16 vCPUs (Intel Xeon).", "Our DFT code, r²SCAN DFPT Γ-point phonons, permittivity and Born charges with their ground state (26 atoms, 72 k-points, further k-points of its own for the field's response): 2.9 min on 16 vCPUs (AMD EPYC).", "pydefect, finite-size charge corrections, 17 runs: 2 to 5 s each on 4 vCPUs, summing to 46 s.", "Its runs, timed or not, include those on the perfect crystal, and the semilocal search for the defect's structures."]}}